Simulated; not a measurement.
{"formula": "NaAl(PO4)F", "space_group": "C2/c", "property": "Seebeck coefficient against doping and temperature", "of": {"carriers": "holes"}, "method": {"name": "Boltzmann equation at a constant relaxation time, on r²SCAN's bands with spin–orbit coupling", "program": "The DFT code and BoltzTraP2 26.3.1", "known_error": "In our only tests with gaps over 1 eV in r²SCAN, on three oxides and TiCoSb, whose gaps reach 2.2 eV, it fell short of all 14 measured coefficients, typically by a third."}, "notes": ["BoltzTraP2 interpolated the bands from 140 k-points that symmetry leaves distinct, and misses further points near the edges by about 1 meV.", "Each mass is that of one parabolic band with as many holes and the same conductivity or Seebeck coefficient.", "The values without an axis are for grains of all orientations side by side. In so low a symmetry the axes are the conductivity's principal ones, which are found anew at each doping and temperature.", "While one sign of carrier conducts, the coefficient depends on how the relaxation time changes with energy, and not on its length. The second set of values has scattering in proportion to the density of states, which in doped crystals missed measurements by more, nearly always falling short, and sometimes had the wrong sign.", "Doping only moves the Fermi level in the static crystal's bands, which is crude at 10²¹ per cm³. Phonon drag and polarons are left out, and whether the crystal can be so doped or so heated isn't calculated.", "The remaining notes are on the crystal's structure and ground state.", "The gap in r²SCAN is typically 20 to 30% too narrow, by our tests."], "caution": "Some of these results are doubtful; see the notes after them.", "values": {"net_doping_per_cm3": [1e+18, 1e+19, 1e+20, 1e+21], "seebeck_coefficient_microvolt_per_K": {"300 K": [672, 474, 282, 124], "600 K": [768, 570, 373, 184], "900 K": [810, 612, 414, 219]}, "seebeck_coefficient_with_scattering_by_density_of_states_microvolt_per_K": {"300 K": [593, 396, 205, 56], "600 K": [700, 502, 306, 129], "900 K": [761, 562, 365, 178]}, "seebeck_coefficient_by_axis_microvolt_per_K": {"best conducting": {"300 K": [678, 480, 288, 130], "600 K": [772, 574, 377, 186], "900 K": [810, 611, 413, 216]}, "second": {"300 K": [665, 467, 274, 116], "600 K": [763, 564, 367, 180], "900 K": [809, 610, 412, 218]}, "third": {"300 K": [661, 463, 271, 114], "600 K": [766, 567, 371, 186], "900 K": [818, 620, 422, 230]}}, "conductivity_over_relaxation_time_1e18_per_ohm_m_s": {"300 K": [0.0077, 0.077, 0.76, 6.5], "600 K": [0.0059, 0.059, 0.58, 5.3], "900 K": [0.0047, 0.047, 0.46, 4.3]}, "conductivity_over_relaxation_time_by_axis_1e18_per_ohm_m_s": {"best conducting": {"300 K": [0.013, 0.13, 1.3, 11], "600 K": [0.01, 0.1, 1.0, 9.3], "900 K": [0.0081, 0.081, 0.8, 7.5]}, "second": {"300 K": [0.0077, 0.076, 0.75, 6.1], "600 K": [0.0055, 0.055, 0.54, 4.8], "900 K": [0.0043, 0.043, 0.42, 3.9]}, "third": {"300 K": [0.0029, 0.028, 0.28, 2.2], "600 K": [0.002, 0.02, 0.2, 1.8], "900 K": [0.0016, 0.016, 0.16, 1.5]}}, "fermi_level_below_the_valence_band_top_eV": {"300 K": [-0.14, -0.08, -0.01, 0.07], "600 K": [-0.34, -0.22, -0.1, 0.04], "900 K": [-0.57, -0.39, -0.21, -0.01]}, "conductivity_mass_in_electron_masses": {"300 K": [3.6, 3.6, 3.7, 4.3], "600 K": [4.8, 4.8, 4.8, 5.3], "900 K": [6.0, 6.0, 6.1, 6.5]}, "seebeck_mass_in_electron_masses": {"300 K": [4.0, 4.0, 4.1, 4.7], "600 K": [4.2, 4.2, 4.2, 4.2], "900 K": [3.9, 3.9, 3.9, 3.8]}, "highest_power_factor_over_relaxation_time_1e10_W_per_m_K2_s": {"300 K": 10, "600 K": 18, "900 K": 21}, "doping_at_that_power_factor_per_cm3": {"300 K": 1e+21, "600 K": 1e+21, "900 K": 1e+21}, "seebeck_coefficient_at_that_power_factor_microvolt_per_K": {"300 K": 126, "600 K": 184, "900 K": 219}, "gap_of_these_bands_eV": 6.6}, "structure": {"cell": {"a": 6.414, "b": 8.228, "c": 6.879, "beta": 115.46}, "sites": [["Na", "4e", 0, 0.332, 0.25], ["Al", "4a", 0, 0, 0], ["P", "4e", 0, 0.6828, 0.25], ["O", "8f", 0.0947, 0.2095, 0.6217], ["O", "8f", 0.1916, 0.43, 0.9027], ["F", "4e", 0, 0.07, 0.25]], "relaxed_in": "r²SCAN", "starting_structure": "a measured one from the Crystallography Open Database"}, "ground_state": {"method": "r²SCAN", "program": "dft", "energy_above_hull_meV_per_atom": 0, "magnetic_order": "none"}, "notes_on_the_results": {"notes": ["The bands have a gap of 6.60 eV, against a gap of 6.60 eV without spin–orbit coupling.", "Within 0.3 eV of their top, the valence bands have maxima at Γ (one valley).", "The highest power factor is sought among the dopings of 10¹⁷ to 10²¹ per cm³ that give the coefficient the carriers' own sign, and leave the Fermi level within 0.5 eV of the gap. At 600 and 900 K it is still rising at one of those limits."]}, "run_times": {"this_property": ["r²SCAN+SOC single point with band energies, 3 runs (16 atoms, 63 k-points): from 9 s (bands at 5 k-points) to 19 s (bands at 71 k-points) on 16 vCPUs (AMD EPYC), summing to 47 s.", "BoltzTraP2, band interpolation and Boltzmann transport (16 atoms, 7 bands, 140 irreducible k-points): 6 s on 4 vCPUs (Intel Xeon).", "BoltzTraP2, band interpolation and search for valleys (16 atoms, 7 bands, 140 irreducible k-points): 4 s on 4 vCPUs (Intel Xeon).", "Together these used 13 vCPU-minutes."]}}